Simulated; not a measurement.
{"formula": "Ge3O4", "space_group": "P4_2/mbc", "property": "point defect", "of": {"defect": "interstitial H"}, "method": {"name": "r²SCAN supercell at one k-point, searched from several starting structures in PBEsol, corrected for its size, and set against HSE06's band edges", "program": "VASP 6.6.1, with our DFT code for the band edges and the permittivity, and pydefect 0.10.1 for the correction", "known_error": "Hydrogen's levels were 0.07 eV from measured ones on average in eight semiconductors, though in wide gaps it came out deep where a shallow state is also seen; formation energies were 0.5 eV off for Schottky and Frenkel pairs, nearly all in halides, and a like calculation of neutral oxygen vacancies was 0.8 eV off."}, "notes": ["Charges from +1 to −1 were calculated, in a supercell of 56 atoms whose images lie 9.8 Å apart. There, at one mean-value k-point, away from Γ, VASP relaxed 14 defect structures with PBEsol, and then, with r²SCAN, the best at each charge that the defect held. A relaxation stops, often at its first step in the second functional, once it is predicted to gain under 4 meV more in the first or 8 meV in the second, and that gain is counted. One that runs out of steps may have up to 50 meV left. The size correction (after Kumagai and Oba) uses a static permittivity of 12.1 to 15.7 by axis.", "Only its likeliest places were calculated, so a lower one may have been missed. Only the nearest neighbours are listed, so longer bonds may be left out. HSE06 often makes so wide a gap too narrow, by a few tenths of an eV or, in the widest, by over 2 eV, so levels may lie further from one edge or both than is given, and one just inside the true gap may be missed. The edges' error also passes into the formation energies of charged states, and of those with a shallow or localised carrier.", "The remaining notes are on the crystal's structure and ground state.", "The gap in r²SCAN is typically 20 to 30% too narrow, by our tests."], "caution": "The crystal's structure or ground state is in some doubt; see the notes after the results.", "structure": {"cell": {"a": 8.042, "c": 5.641}, "sites": [["Ge", "4d", 0, 0.5, 0.25], ["Ge", "8h", 0.1479, 0.1674, 0], ["O", "8g", 0.3318, 0.8318, 0.25], ["O", "8h", 0.1023, 0.6203, 0]], "relaxed_in": "r²SCAN", "starting_structure": "a guess, made by putting other elements into another crystal's structure, and relaxing or resizing it with learned potentials"}, "values": {"host_band_gap_eV": 3.18, "stable_charges": [1, -1], "transition_levels": [{"charges": "+1/-1", "above_valence_band_eV": 1.92, "below_conduction_band_eV": 1.26}], "formation_energy_with_fermi_level_at_valence_band_top_eV": {"+1": -0.11, "0": 2.21, "-1": 3.73}, "formation_energy_with_fermi_level_in_mid_gap_eV": 1.48, "growth_for_these_energies": {"favours_the_defect": "most", "chemical_potentials_from_elements_at_0_K_eV": {"H": -0.71}, "in_equilibrium_with": ["H₂ gas at 1000 K and 1 bar"]}, "capture_of_a_carrier": {"charge_before": 0, "captures": "electron", "zero_phonon_line_eV": 1.66, "relaxation_energy_eV": 0.96, "mean_phonon_energy_meV": 66, "huang_rhys_factor": 14.6, "classical_barrier_to_nonradiative_capture_eV": 0.13, "emission_peak_if_radiative_eV": 0.7, "emission_width_at_300_K_eV": 0.64}}, "ground_state": {"method": "r²SCAN", "program": "our DFT code", "energy_above_hull_meV_per_atom": 100, "magnetic_order": "none"}, "notes_on_the_results": {"notes": ["Aligned by the mean electrostatic potential, HSE06's valence-band top lies 0.34 eV below r²SCAN's, and its conduction-band bottom 0.37 eV above r²SCAN's, whose gap is 2.47 eV with the supercell's settings. Unless it is said below, a deep level stays put while those edges move, so its depth changes by that edge's shift.", "The level (+1/−1) takes more than one electron at once (negative U), and there the charge 0 lies 0.40 eV higher.", "At a charge of +1, it has 1 Ge at 1.56 Å. At a charge of −1, it has 2 Ge at 1.72 to 1.94 Å.", "At a charge of 0 the defect can capture an electron from the conduction-band bottom, which frees 1.66 eV. The atoms then move, by 3.1 amu^½ Å in mass-weighted distance, and give 0.96 eV to phonons, so the emission peaks at 0.70 eV. Of that relaxation, 0.27 eV is the correction for the cell's size, mostly for the ions' polarisation beyond it. The motion and its forces are only those within the cell. By the forces that set off that motion, the phonons' mean energy is 66 meV, and so the Huang–Rhys factor is 15. That makes the band 0.59 eV wide at half its height in the cold, and 0.64 eV at 300 K. The two states' parabolas cross 0.13 eV up, which is the classical barrier to capture without light. Any error in HSE06's gap passes into these energies. This capture is at the level (0/−1), 1.52 eV above the valence-band top and 1.66 eV below the conduction-band bottom. That isn't among the levels above, since the state at a charge of 0 misses being stable by 0.40 eV where it comes nearest. In that state, with one unpaired electron and 68% of the atoms' spin on one Ge, one H and one O, it has 1 Ge at 1.68 Å. Stiff modes rule the phonons' mean energy, so the Huang–Rhys factor is a lower bound. In our tests in GaN, this method's emission peaks were 0.15 to 0.9 eV too low.", "H₂ is taken as no richer than at 1000 K and 1 bar, and all else is at 0 K. Steam and hydrogen's other gaseous compounds are counted only as solids at 0 K, so in a crystal that hydrogen reduces easily the true formation energy is higher. With the Fermi level less than 0.11 eV above the valence-band top its energy is below zero, so it would form until it had pushed the Fermi level back.", "The remaining notes are on the crystal's structure and ground state.", "Learned potentials relaxed some other structures of this formula and put them higher, and DFT didn't calculate them, so one may still be lower."]}, "run_times": {"this_property": ["Our DFT code, r²SCAN single point (28 atoms, 24 k-points): 11 s on 4 vCPUs (AMD EPYC).", "Our DFT code, HSE06 single point with band energies (28 atoms, 36 k-points, bands at 1 k-point): 1.9 min on 16 vCPUs (AMD EPYC).", "Our DFT code, r²SCAN single point with band energies (28 atoms, 54 k-points, bands at 4 k-points): 18 s on 4 vCPUs (AMD EPYC).", "Our DFT code, r²SCAN DFPT Γ-point phonons, permittivity and Born charges with their ground state (28 atoms, 48 k-points, further k-points of its own for the field's response): 1.8 min on 16 vCPUs (AMD EPYC).", "pydefect, finite-size charge corrections, 16 runs: 2 to 3 s each on 4 vCPUs (AMD EPYC), summing to 35 s.", "Its runs, timed or not, include those on the perfect crystal, and any on an element, but not those behind its hull of competing phases."]}}